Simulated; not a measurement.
{"property": "capture of carriers at a defect's level", "host": "crystalline InGaZnO₄, with Ga and Zn ordered in rows", "formula": "InGaZnO4", "space_group": "P2/m", "defect": "Al on a site of Ga next to a vacancy of Zn", "symbol": "Al_Ga–v_Zn", "level": "(-1/-2)", "series": ["Capture at the levels of Al_Ga–v_Zn in crystalline InGaZnO₄, with Ga and Zn ordered in rows", "Capture at the (-1/-2) level of Al_Ga in crystalline InGaZnO₄, with Ga and Zn ordered in rows, alone and with a neighbouring defect", "Capture at the (-1/-2) level of v_Zn in crystalline InGaZnO₄, with Ga and Zn ordered in rows, alone and with a neighbouring defect"], "method": "Every value is calculated by DFT, and not measured, in our plane-wave PAW DFT code. Each is under its method's name: the screened hybrid HSE06; DD-r²SCAN, which is r²SCAN with a share of 1/ε∞ = 0.247 of unscreened exact exchange; the middle-range hybrid HISS; or plain r²SCAN, whose gap is too narrow. The cell has 168 sites, on r²SCAN's lattice, with one mean-value k-point and smooth cutoffs centred on 510 eV (HSE06 and HISS) and 540 eV (DD-r²SCAN and r²SCAN). Each charge's start came from a search of many sites, shapes and spins in r²SCAN and HSE06, on an earlier build. HSE06 relaxed those starts. To find two states that a downhill path joins, one charge's structure is then given the other charge and relaxed. Each method relaxed both states at those spins, and followed each along the line through the minima, with closed shells kept unpolarised. Lower electronic states were searched for at both minima's structures, and not at the other points. The points take a looser SCF tolerance than the default, which moved a test's energy by under 0.2 meV. Where the carrier leaves its orbital on the defect, the difference of the two curves is extended as a straight line. Levels have Kumagai and Oba's correction (Phys. Rev. B 89, 195205), and count from that method's own band edges. The ions beyond the cell are added, as a second vibration that a point charge displaces, to the relaxation energies, Huang–Rhys factors, light, barriers and cross-sections. Cross-sections follow Alkauskas, Yan and Van de Walle (Phys. Rev. B 90, 075202), on each method's anharmonic curves. All take HSE06's electron–phonon coupling with the bands within 26 meV of the edge, uncorrected for the cell's charge, and a point charge's Sommerfeld factor at HSE06's harmonic mean mass. That analysis is by our own code. There is no spin–orbit coupling, dispersion term, vibrational entropy or narrowing of the gap by vibrations.", "lab_check": {"result": "This kind missed most of the marks that were set before it was compared with measurements. Only its levels passed. The figures are HSE06's, mostly for Si, Ge and GaN, and no gate oxide or silicon nitride was checked.", "levels": "Passed in HSE06 and DD-r²SCAN, and missed in the other two. 55 of 57 were found, and missed by 0.13 eV on average (10% of the gap), and by up to 0.67. DD-r²SCAN's missed by 0.13, HISS's by 0.18 and r²SCAN's by 0.28. Differences within a host missed by 0.14 eV, which is 90% of their mean size, though those over 0.2 eV had the right sign in 93% of pairs. The only three in oxides (Ga₂O₃ and ZnO) were all about 0.4 eV too shallow (34 to 71% of their depth). HSE06's gaps of GaN and AlN are 8% too narrow, and the other hybrids' 5 to 16% too wide. Oxides' gaps may be further off.", "relaxation_energies": "Missed. 20 were too large by 0.17 eV on average (53% of the measured mean), as an offset and not a factor, and the other hybrids' were larger still. In GaN about 0.07 eV of that comes from how the measured ones are defined. Changes within a host were good to 28%, and those over 0.1 eV had the right sign in 96% of pairs. Ten phonon energies were 37% too low, largely as they leave out the ions beyond the cell.", "light": "Missed. All 16 energies were too low, by 0.45 eV on average (17%; DD-r²SCAN's missed by 12% and HISS's by 11%) and by up to 1.3 in ZnO, though changes over 0.2 eV within a host all had the right sign. Ten widths in GaN were within 11% on average, but their order was unreliable.", "cross_sections": "Missed badly. 30 of 44 got a value. The 16 that release under three times their relaxation energy were off by a median factor of 10, and by up to 10⁵. The other 14 were off by a median factor of about 6,000, and by up to 10¹⁰ or more, nearly all too low, as were all 7 at attractive centres.", "barriers": "Missed. The cross-sections' own had a value for only 11, which missed by 0.02 eV on average, or as much as their size. Of the 16 classical barriers on the curves, 8 were under 0.1 eV, and the rest were 0.12 to 2.3 eV. So a high barrier or a small cross-section here doesn't show that the real capture is slow."}, "known_error": "A random sample, of 69 levels of 25 defects, was repeated in HSE06 in a cell about twice as large, at one k-point. In gaps over 2 eV the levels moved by 0.3% of the gap on average, the relaxation energies by 1.5% of their mean and the barriers by 5% of theirs. In narrower gaps those were 1.3%, 7% and 27%, the last mostly in a few cases. Cross-sections typically moved under twofold, but at worst by over 10⁵ (in Ge). By the later, fuller set of those repeats, about one in nine distances between the minima, and one in seven Huang–Rhys factors, moved by 10% or more. Searching 26 crossings in all coordinates changed their barriers by about 20% of their mean, and lowered 5 by over 0.1 eV. In a small cell, VASP's HSE06 repeated 172 sums of the two relaxation energies to 0.3% of their mean in the wider gaps, and to 0.5% in the narrower. In one more it ended in another electronic state, and was 55% higher. A barrier that rests on an extended curve is rough. Searching 61 defects again, with three times the random moves, found a lower state at 7 of their 183 stable charges (4%).", "definitions": "Q is the mass-weighted distance along the straight line from the higher charge's minimum (x = 0) to the lower's (x = 1). A charge's relaxation energy is its energy at the other's structure above its own minimum. Its phonon energy is from the cell's curvature along Q about that minimum, and its Huang–Rhys factor counts the phonons in its relaxation. A barrier on the curves is the least classical energy at which the two states meet, with the carrier at its band's edge. Tunnelling or a crossing off the line can make a real activation energy far lower, and a repulsive centre's field adds to it. Marcus's is (released − λ)²/4λ, for the mean relaxation energy λ, where the two are within twofold. A capture is inverted if it releases more than the final charge's relaxation energy. Light's energies are vertical ones, between the level and that band's edge. They're given where they lie in the gap and both charges keep the carrier on the defect, and don't show that it glows. A width is at half height, for a Gaussian. It takes one vibration along the line for all those in the cell, and so is narrower than they would give wherever soft and stiff ones both take part. A cross-section is for direct capture by many phonons alone, into one final structure, and is the coefficient over √(3kT/m), with the density-of-states mass. It leaves out capture through excited or hydrogen-like states, other vibrations, Auger capture and light, so a real one can be far larger. The carrier is taken to be in its band, though many oxides trap holes by themselves. A host's atom between the sites, with an empty site beside it, has sometimes just swung aside by about 1 Å, with its bonds whole. A small v is a vacancy.", "notes_with_values_in_HSE06_unless_they_name_another_method": ["Some of these results are doubtful; see the notes after them."], "band_gap_eV": {"HSE06": 3.02, "DD-r²SCAN": 4.08, "HISS": 4.04, "r²SCAN": 1.79}, "level_above_valence_band_eV": {"HSE06": 1.13, "DD-r²SCAN": 1.81, "HISS": 1.7, "r²SCAN": 0.52}, "distance_between_the_minima_u½Å": {"HSE06": 3.8, "DD-r²SCAN": 4.03, "HISS": 4.09, "r²SCAN": 1.04}, "longest_move_of_an_atom_Å": {"HSE06": 0.26, "DD-r²SCAN": 0.27, "HISS": 0.28, "r²SCAN": 0.07}, "part_of_each_relaxation_energy_from_ions_beyond_the_cell_eV": 0.26, "states": [{"charge": -1, "net_spin_μB": 1, "structure_in_HSE06": "One Al lies on a 5-fold site of Ga, with 5 O at 1.81 to 1.99 Å. A 5-fold site of Zn is empty, 3.12 Å from the Al.", "relaxation_is_a_rough_one_from_an_extended_curve_in": "r²SCAN", "relaxation_energy_eV": {"HSE06": 0.75, "DD-r²SCAN": 1.08, "HISS": 1.22, "r²SCAN": 0.36}, "phonon_energy_meV": {"HSE06": 22, "DD-r²SCAN": 23, "HISS": 23, "r²SCAN": 29}, "Huang_Rhys_factor": {"HSE06": 26.0, "DD-r²SCAN": 40.0, "HISS": 45.0, "r²SCAN": 7.2}}, {"charge": -2, "net_spin_μB": 0, "structure_in_HSE06": "One Al lies on a 5-fold site of Ga, with 5 O at 1.81 to 1.98 Å. A 5-fold site of Zn is empty, 3.13 Å from the Al.", "relaxation_energy_eV": {"HSE06": 1.41, "DD-r²SCAN": 1.54, "HISS": 1.61, "r²SCAN": 0.4}, "phonon_energy_meV": {"HSE06": 31, "DD-r²SCAN": 32, "HISS": 32, "r²SCAN": 33}, "Huang_Rhys_factor": {"HSE06": 41.0, "DD-r²SCAN": 44.0, "HISS": 46.0, "r²SCAN": 8.0}}], "electron_capture": {"reaction": "Al_Ga–v_Zn(-1) + e⁻ → Al_Ga–v_Zn(-2)", "centre": "repulsive", "energy_released_eV": {"HSE06": 1.89, "DD-r²SCAN": 2.27, "HISS": 2.34, "r²SCAN": 1.28}, "barrier_on_the_curves_eV": {"HSE06": 0.04}, "Marcus's_barrier_eV": {"HSE06": 0.15, "DD-r²SCAN": 0.18, "HISS": 0.15, "r²SCAN": 0.52}, "emitted_light_eV": {"HSE06": 0.48, "DD-r²SCAN": 0.73, "HISS": 0.73, "r²SCAN": 0.87}, "its_width_at_0_K_eV": {"DD-r²SCAN": 0.5, "HISS": 0.51, "r²SCAN": 0.36}, "absorbed_light_that_frees_the_carrier_eV": {"HSE06": 2.64, "DD-r²SCAN": 3.35, "HISS": 3.56}, "doubts_on_the_cross_section": "In HSE06 the curves cross close to the minimum at which the coupling was taken, where a coupling that is linear in the move vanishes, so the cross-section may be off tenfold or more, mostly by being too small.", "direct_multiphonon_cross_section_at_300_K_cm²": {"HSE06": 5.2e-19, "DD-r²SCAN": 1.7e-19, "HISS": 1.7e-19, "r²SCAN": 5.9e-22}, "its_range_among_the_hybrids_in_decades": 0.5, "in_HSE06": {"coupling_eV_per_u½Å": 0.0094, "coupling_taken_at": "Al_Ga–v_Zn(-1)", "Sommerfeld_factor_at_300_K": 0.041, "coefficient_at_300_K_cm³_per_s": 1.2e-11, "cross_section_cm²": {"150 K": 1e-19, "450 K": 1.1e-18}, "its_activation_energy_near_300_K_eV": 0.05}}, "hole_capture": {"reaction": "Al_Ga–v_Zn(-2) + h⁺ → Al_Ga–v_Zn(-1)", "centre": "attractive", "energy_released_eV": {"HSE06": 1.13, "DD-r²SCAN": 1.81, "HISS": 1.7, "r²SCAN": 0.52}, "barrier_rests_on_an_extended_curve_in": "HSE06, DD-r²SCAN, HISS and r²SCAN", "barrier_on_the_curves_eV": {"HSE06": 0.0, "DD-r²SCAN": 0.09, "HISS": 0.02, "r²SCAN": 0.02}, "Marcus's_barrier_eV": {"HSE06": 0.0, "DD-r²SCAN": 0.05, "HISS": 0.01, "r²SCAN": 0.01}, "emitted_light_eV": {"HSE06": 0.38, "DD-r²SCAN": 0.73, "HISS": 0.48}, "absorbed_light_that_frees_the_carrier_eV": {"HSE06": 2.54, "DD-r²SCAN": 3.35, "HISS": 3.31, "r²SCAN": 0.92}, "doubts_on_the_cross_section": "A value over 2.1e-14 cm² passes what s-wave scattering allows at 300 K, so it only shows that the capture is very fast.", "direct_multiphonon_cross_section_at_300_K_cm²": {"HSE06": 4.3e-13, "DD-r²SCAN": 4.7e-14, "HISS": 2.4e-13, "r²SCAN": 3.7e-14}, "its_range_among_the_hybrids_in_decades": 1.0, "in_HSE06": {"coupling_eV_per_u½Å": 0.015, "coupling_taken_at": "Al_Ga–v_Zn(-1)", "Sommerfeld_factor_at_300_K": 35.0, "coefficient_at_300_K_cm³_per_s": 3.5e-06, "cross_section_cm²": {"150 K": 9.7e-13, "450 K": 2.5e-13}, "its_activation_energy_near_300_K_eV": -0.03}}, "agreement_between_methods": {"the_level_lies": {"in the gap's lower half": "HSE06, DD-r²SCAN, HISS and r²SCAN"}, "the_lower_barrier_on_the_curves_is": {"neither, within 0.05 eV or both too high": "HSE06 and DD-r²SCAN", "the hole's": "HISS and r²SCAN"}, "the_electron's_capture_is": {"inverted": "HSE06, DD-r²SCAN, HISS and r²SCAN"}, "the_hole's_capture_is": {"inverted": "HSE06, DD-r²SCAN, HISS and r²SCAN"}, "range_of_λ_among_the_hybrids_as_percent_of_its_mean": 26}, "atoms_in_HSE06": {"orbital_that_takes_the_carrier": "By Löwdin's projections at x = 0.5 and one k-point, which can make like atoms differ, it has 68% on O6 (mostly p), 8% on O9 (mostly p) and 6% on O7 (mostly p), and 3% on the half of the atoms that is furthest from the defect.", "bonds_and_near_distances_that_change_most_Å_from_-1_to_-2": ["Ga1–O6 2.392 → 1.960", "O7–O6 3.067 → 3.267", "O10–Ga1 1.882 → 2.036", "Zn1–O9 2.029 → 1.950", "Zn2–O6 1.992 → 1.914", "Ga2–O6 1.895 → 1.817", "O2–O6 2.953 → 2.887", "Ga3–O12 2.183 → 2.244", "O7–O2 4.536 → 4.595"], "shortest_distances_between_a_vacancy's_neighbours_Å": ["O–O 2.74 → 2.76 (2.72 in the perfect crystal)", "O–O 2.95 → 2.89 (2.72 in the perfect crystal)", "O–O 3.13 → 3.17 (2.92 in the perfect crystal)", "O–O 3.07 → 3.27 (3.07 in the perfect crystal)", "O–O 3.17 → 3.17 (2.97 in the perfect crystal)", "O–O 3.33 → 3.35 (3.07 in the perfect crystal)"], "columns": "atom | place at x = 0, in Å from the defect's middle | move to x = 1, in Å | moments at x = 0 and 1, in μB | Bader charges likewise", "nearest_atoms": ["Al1 | 0.03 0.97 1.23 | 0.00 0.01 0.00 | 0.00 0.00 | 2.58 2.57", "O1 | 1.61 1.86 1.16 | 0.00 0.01 0.00 | 0.00 0.00 | -1.48 -1.48", "O2 | 0.08 -0.85 1.27 | 0.00 0.02 0.04 | 0.00 0.00 | -1.45 -1.47", "O3 | -1.56 1.91 1.22 | -0.01 0.01 -0.01 | 0.00 0.00 | -1.47 -1.47", "O4 | 0.04 1.09 -0.67 | -0.01 0.01 0.01 | 0.00 0.00 | -1.41 -1.42", "O5 | 0.00 0.97 3.22 | 0.00 0.04 -0.01 | 0.00 0.00 | -1.41 -1.41", "O6 | 1.75 -1.90 -0.93 | 0.03 -0.03 0.18 | 0.80 0.00 | -0.78 -1.31", "O7 | -0.03 -1.00 -3.26 | -0.04 0.02 -0.02 | 0.03 0.00 | -1.25 -1.25", "O8 | -1.86 -2.02 -0.89 | -0.01 0.00 0.00 | 0.00 0.00 | -1.32 -1.32", "Ga1 | 1.60 -1.85 1.46 | 0.05 0.00 -0.26 | 0.01 0.00 | 1.98 2.00", "Zn1 | 3.31 0.95 1.41 | 0.01 0.03 0.02 | 0.00 0.00 | 1.35 1.35", "Zn2 | 1.58 -3.86 -1.26 | 0.00 0.09 0.04 | 0.01 0.00 | 1.36 1.35", "Ga2 | 3.34 -0.90 -1.19 | -0.07 -0.06 0.07 | 0.01 0.00 | 1.99 1.98", "O9 | 3.19 -1.02 0.96 | 0.11 0.08 0.12 | 0.07 0.00 | -1.31 -1.35", "O10 | 1.68 -1.92 3.34 | 0.01 -0.01 -0.10 | 0.00 0.00 | -1.34 -1.33", "O11 | 1.68 -3.70 1.07 | 0.00 -0.09 0.09 | 0.03 0.00 | -1.32 -1.35", "Ga3 | -0.01 -2.85 7.42 | 0.00 0.00 -0.04 | 0.00 0.00 | 1.99 1.98", "O12 | -0.03 -2.87 9.61 | 0.00 0.01 0.02 | 0.00 0.00 | -1.34 -1.34"]}, "curves_in_HSE06": {"columns": "x | Q in u½Å | the cell's energy in eV above its own minimum, of Al_Ga–v_Zn(-1) | of Al_Ga–v_Zn(-2). Brackets mark a point that the curve leaves out, as one charge's electrons are changing their state there or before it, and a dash one that wasn't obtained.", "points": ["-1.62 | -6.18 | 2.620 | (6.177)", "-1.22 | -4.65 | 1.419 | 4.573", "-0.83 | -3.14 | 0.618 | 3.235", "-0.42 | -1.60 | 0.152 | 2.095", "0.00 | 0.00 | 0.000 | 1.147", "0.25 | 0.95 | 0.050 | 0.694", "0.50 | 1.90 | 0.192 | 0.335", "0.75 | 2.85 | (0.390) | 0.092", "1.00 | 3.80 | (0.494) | 0.000", "1.32 | 5.00 | (0.734) | 0.192", "1.54 | 5.87 | (1.205) | 0.646", "1.76 | 6.70 | (2.026) | 1.455", "1.96 | 7.46 | (3.245) | 2.667"]}, "host_crystal": {"primitive_cell_Å": ["6.6346 0.0248 0.0275", "-1.6479 2.8543 0.0000", "1.6985 0.9806 8.6074"], "supercell_matrix": [[-2, -3, 1], [0, 3, -1], [-1, -3, -1]], "nearest_image_Å": 13.2, "means_over_directions_in_r²SCAN": {"optical_permittivity": 4.05, "static_permittivity": 11.9, "mean_longitudinal_optical_phonon_meV": 70}, "masses_of_one_band_and_valley_in_HSE06": {"electron": {"density_of_states": 0.25, "harmonic_mean": 0.25}, "hole": {"density_of_states": 2.1, "harmonic_mean": 1.7}}}, "notes_on_the_results": {"notes_with_values_in_HSE06_unless_they_name_another_method": ["Al_Ga–v_Zn(-1) is never the lowest charge (a negative U), by at least 0.10 eV: +1 and -2 are equal at 1.21 eV from the valence band's edge.", "In HSE06, DD-r²SCAN and HISS the carrier changes its orbital on the defect between the minima. The curves keep to one orbital, so barriers beyond that change are less sure."]}, "run_times": ["HSE06 relaxation and search for lower electronic states in our DFT code, 3 runs (167 atoms): 23 to 52 s each on one H100.", "HSE06 in our DFT code: both charges' relaxations, the points of both curves, and the searches for lower electronic states (167 atoms): 270 s on one H100.", "HSE06 relaxation of the perfect supercell, and band edges in the primitive cell, in our DFT code (168 atoms): 20 s on one H200.", "HSE06 electron–phonon couplings with the band edges in our DFT code (167 atoms): 179 s on one H100.", "DD-r²SCAN in our DFT code: both charges' relaxations, the points of both curves, and the searches for lower electronic states (167 atoms): 378 s on one H100.", "DD-r²SCAN relaxation of the perfect supercell, and band edges in the primitive cell, in our DFT code (168 atoms): 27 s on one H200.", "HISS in our DFT code: both charges' relaxations, the points of both curves, and the searches for lower electronic states (167 atoms): 441 s on one H100.", "HISS relaxation of the perfect supercell, and band edges in the primitive cell, in our DFT code (168 atoms): 41 s on one H200.", "r²SCAN in our DFT code: both charges' relaxations, the points of both curves, and the searches for lower electronic states (167 atoms): 1,157 s on 32 vCPUs (Intel Xeon 6975P-C).", "r²SCAN relaxation of the perfect supercell, and band edges in the primitive cell, in our DFT code (168 atoms): 18 s on 32 vCPUs (AMD EPYC)."]}